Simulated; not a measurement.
{"formula": "HgCl", "space_group": "I4/mmm", "property": "the electronic and static permittivities, Born charges and optical vibrations at Γ", "method": {"name": "the dielectric response, starting from the crystal as relaxed in PBE", "program": "our DFT code", "run_in": "PBE", "as_run": ["Our DFT code calculated the response to a field and the vibrations at Γ by perturbation theory in PBE, for the relaxed crystal."], "by_quantity": ["birefringence: PBE, of the electrons alone, at long wavelengths; in size", "refractive index: PBE, of the electrons alone, at long wavelengths"], "in_general": "Perturbation theory gives the electronic permittivity and, except in most magnets, the Born charges. Where it can't take the ground state's functional, another stands in. Harmonic vibrations give the ions' part. Against measurements, r²SCAN's electronic permittivity was typically 5% off (HSE06's 2%), at worst 31% high or 66% low, and the top frequency 3%. Across 120 crystals, r²SCAN's static permittivity was typically 4% off below 20, and 21% above. Our DFT code gives the electrons' response and force constants. A repeat uses VASP. Our own scripts take slopes where runs give only forces or Berry phases, impose symmetry and sum rules, find the modes, and apply Gonze and Lee's formulas."}, "notes": ["Our DFT code calculated the response to a field and the vibrations at Γ by perturbation theory in PBE, for the relaxed crystal."], "values": {"electronic_permittivity": 4.35, "static_permittivity": 15.9, "refractive_index": 2.086, "birefringence": 0.68, "lowest_optical_vibration_at_Γ_in_cm⁻¹": 34, "highest_vibration_at_Γ_without_the_longitudinal_shift_in_cm⁻¹": 273, "highest_vibration_at_Γ_with_the_longitudinal_shift_in_cm⁻¹": 284}, "structure": {"cell": {"a": 4.772, "c": 11.051}, "sites": [["Hg", "4e", 0, 0, 0.1172], ["Cl", "4e", 0, 0, 0.3366]], "relaxed_in": "PBE", "starting_structure": "a measured one from the Crystallography Open Database"}, "notes_on_the_results": {"notes": ["Electronic permittivity ε∞, with the ions held: 3.36 in the plane of a and b and 6.32 along c, with a mean of 4.35. Well below the gap and above the vibrations, the mean gives a refractive index of 2.086, and the birefringence is 0.680, with the higher index for a field along c.", "Born charges in e, as means over directions: Hg +1.50 (principal values +1.06, +1.06 and +2.38), Cl −1.50 (principal values −2.38, −1.06 and −1.06).", "Static permittivity, with the ions free and the cell held: 19.4 in the plane of a and b and 8.87 along c, with a mean of 15.9. Of the 11.6 that the ions add to the mean, 10.7 comes from the vibration at 43 cm⁻¹ (kinetic energy 85% Cl and 15% Hg). The polar vibrations' mean frequency, weighted by what each adds and taken over inverse squares, is 44 cm⁻¹.", "Optical vibrations at Γ, without the longitudinal shift, in cm⁻¹: 34 (×2), 43* (×2), 110 (×2), 149, 240*, 273. Those marked * are infrared-active. The lowest one's kinetic energy is 91% Hg, and the highest one's 72% Cl and 28% Hg. With the field that a long polar wave brings, the highest frequency in any direction is 284 cm⁻¹, and that vibration's kinetic energy is 85% Cl and 15% Hg."]}, "run_times": {"this_calculation": ["Our DFT code, PBE DFPT Γ-point phonons, permittivity and Born charges with their ground state (4 atoms, 75 k-points, 144-point k-mesh for the field's response in a reduced basis): 96 s on 4 vCPUs (AMD EPYC).", "Our DFT code, PBE DFPT Γ-point phonons with their ground state (4 atoms, 288 k-points): 23 s on 4 vCPUs (AMD EPYC).", "Together these used 7.9 vCPU-minutes."]}}